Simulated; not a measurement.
{"formula": "Ag3HfF8", "space_group": "Pm-3m", "property": "Bader charges", "method": {"name": "r²SCAN, with Bader's analysis of the density", "program": "our DFT code", "known_error": "In our tests on over 100 crystals, our DFT code's and VASP's mean charges of an element differed by 0.01 e in the median, and by about 0.3 e at most, in perchlorates, where our DFT code's match a calculation with all the electrons."}, "notes": ["A Bader charge is not an oxidation state: in a salt it's usually smaller, and in an alloy it also counts how the atoms share the space.", "Our own script averages the atoms' charges, and gives any maximum of the density on a bond between two like atoms of a non-metal or metalloid to those atoms.", "Electrons between the atoms, as in an electride, count as an atom's unless the density has a maximum there.", "The values leave out spin–orbit coupling.", "The remaining notes are on the crystal's structure and ground state.", "Without a U, r²SCAN can turn an insulating oxide or halide with moments into a metal.", "r²SCAN can give a metal moments that are too large, or that the real one lacks, and can choose the wrong order."], "caution": "The crystal's structure or ground state is in some doubt; see the notes after the results.", "values": {"mean_charges_e": {"Ag": 1.02, "Hf": 2.94, "F": -0.75}, "mean_basin_volumes_Å3": {"Ag": 17.0, "Hf": 9.6, "F": 12.5}}, "structure": {"cell": {"a": 5.439}, "sites": [["Ag", "3c", 0, 0.5, 0.5], ["Hf", "1a", 0, 0, 0], ["F", "8g", 0.2258, 0.2258, 0.2258]], "relaxed_in": "r²SCAN", "starting_structure": "a calculated one from the Alexandria database"}, "ground_state": {"method": "r²SCAN", "program": "our DFT code", "energy_above_hull_meV_per_atom": 63, "magnetic_order": "ferromagnetic"}, "notes_on_the_results": {"notes": ["The remaining notes are on the crystal's structure and ground state.", "The Ag ions lie on a symmetry axis and, by a rough count from the net moment, may have their d level partly filled. Uniform strains that split it led to no clearly lower state, but no run started from a Jahn–Teller distortion that alternates from ion to ion. So r²SCAN could have missed a gap that needs such a distortion, or an order of the orbitals or charges.", "The ground state's Fermi level lies about 0.1 eV below a gap of about 3.1 eV, with 1 hole between them for every 12 atoms."]}, "run_times": {"this_property": ["Our DFT code, r²SCAN single point with Bader charges (12 atoms, 9×9×9 k-mesh, spin-polarised): 48 s on 4 vCPUs (AMD EPYC)."]}}